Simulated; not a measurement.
{"fragment": "SiI2N(CH3)2", "formula": "SiC2H6NI2", "face": "hexagonal MoSi₂(10-11)", "about": "Part of a network of reactions for the thermal atomic layer deposition of MoSi2 on itself. The slab was cut from the crystal at rev-vdW-DF2's lattice (a = 4.612, c = 6.600 Å), and is 6.8 Å thick, with its lowest 45% of atoms held and Si outermost. In rev-vdW-DF2 it had the lowest surface energy, by only 0.7%, of 24 endings of 6 low-index faces that aren't polar, each in its smallest cell, at chemical potentials midway between those of the film's equilibria with its two neighbouring solids. In rev-vdW-DF2's tests of this slab with Cl, CO and an adatom, a finer k-mesh than the energies' moved an energy of adsorption by up to 0.02 eV (1.5%), a wider cell (where the site was the same) by 0.02 eV (1.3%), and more held layers by 0.03 eV (2.0%), where the percentages are of those energies' mean size. The solid MoSi2 of a cycle's reactions is the usual form, against which this one's static energy is +0.028 eV an atom in rev-vdW-DF2. The film is taken to be this form of the crystal, though it may grow in another, or be amorphous.", "method": "Plane-wave PAW DFT. rev-vdW-DF2 made the structures and vibrations, from starts that learned potentials proposed, and r²SCAN+rVV10, optB88-vdW and RPBE are single points on those structures. optB88-vdW is close kin to rev-vdW-DF2, so their agreement shows little, and RPBE has no dispersion, so it binds large fragments too weakly. A star marks what is adsorbed. Each fragment is alone in its cell on a clean face, where a film that grows is crowded and rough. Energies are electronic, with no zero-point energy unless they say so. The slab is Mo18Si42, with its lowest 27 atoms held, in a cell of 1.07 nm² by 25 Å, with a dipole correction. Its k-mesh is 2×2 shifted for structures and 3×3 for energies, which are extrapolated from a Gaussian smearing of 0.2 eV. Each energy had a search for lower electronic states. rev-vdW-DF2's also tested for a magnet, and the other methods have spin only where it found one. Free molecules and solids were relaxed in rev-vdW-DF2 too, in cells and meshes of their own, and each method has one cutoff for them and the slab. Atoms count as bonded within 1.22 times the sum of their covalent radii plus 0.1 Å, and hollows of different stacking aren't told apart. Wavenumbers are with the slab held still, so by the reduced mass the stretch of a bond to one of its atoms is too low, by up to about half where that atom is much the lighter.", "search": "The learned potential PET-MAD relaxed 112 starts, which were made by docking it at random sites. It then tried 96 changes to the lowest. Another learned potential relaxed 144 more starts. DFT relaxed 3 of the proposed structures.", "known_errors": ["Against 9 binding energies of H, O and small molecules on Ru, Rh and Ir, derived from measurements, the mean absolute error was 0.33 eV (29% of the mean size) in rev-vdW-DF2, 0.49 (43%) in r²SCAN+rVV10, 0.33 (29%) in optB88-vdW and 0.29 (25%) in RPBE. In rev-vdW-DF2, all of them were too strong. RPBE's error is mostly that of NH₃ and two alkanes, which it binds too weakly or not at all. In rev-vdW-DF2, 7 differences between them of over 0.2 eV (0.61 on average) were 25% off, and 100% had the right sign. So rev-vdW-DF2 missed our pass mark (0.2 eV and 25%, with differences under 50% off and 85% right in sign). Trends between faces are barely tested. No measured case had a halogen, a precursor or a large ligand, or was on Mo or a compound.", "A random 75 early fragments were searched again, about three times as hard and from another seed. In rev-vdW-DF2 that found a state over 0.1 eV lower (3% of a mean formation energy) in 6 of them, by at most 0.8 eV. The larger ones among them had had about 50 to 65 starts on PET-MAD, where later ones have 112."], "first_starts_that_became_something_else_on_PET-MAD": {"SiIN(CH3)2* + I*": 36, "SiN(CH3)2* + 2 I*": 3}, "formation_energy_eV": {"reaction": "2 CH4(g) + NH3(g) + SiH4(g) + 2 HI(g) → SiI2N(CH3)2* + 5.5 H2(g)", "rev-vdW-DF2": -1.59, "r²SCAN+rVV10": -1.44, "optB88-vdW": -1.62, "RPBE": 0.77, "range": "2.39 eV, 176% of their mean size (0.18 eV without RPBE)", "signs": "differ, but only by RPBE's"}, "in_rev-vdW-DF2": {"bonded": "N to 1 Si; Si to 1 Mo and 1 Si; I to 1 Si", "bonds_to_the_slab_Å": {"N5–Si(s)": [2.04], "Si10–Mo(s)": [2.48], "Si10–Si(s)": [2.73], "I12–Si(s)": [3.06]}, "own_bonds_Å": {"C1–N5": 1.49, "N5–C6": 1.49, "N5–Si10": 1.95, "Si10–I11": 2.52, "Si10–I12": 2.71}, "bader_charge_e": -0.47, "bader_charges_e": {"C1": 0.26, "N5": -1.44, "C6": 0.27, "Si10": 1.08, "I11": -0.45, "I12": -0.36}, "work_function_eV": {"clean": 5.07, "with_it": 4.57}, "d_band_centre_of_the_bonded_atoms_when_clean_eV": -0.1, "largest_move_of_a_slab_atom_Å": 0.24, "wavenumbers_cm-1": "20 38 48 65 76 99 143 168 192 202 215 233 320 329 374 383 478 527 864 977 1062 1077 1130 1180 1376 1406 1408 1416 1434 1440 2923 2927 2993 3003 3018 3048", "poses_and_their_eV_above_it_on_the_structures_mesh": [["N to 1 Si; Si to 1 Mo and 1 Si; I to 1 Si", 0.0], ["N to 1 Si; Si to 1 Mo and 1 Si", 0.16]], "structure_Å": "C1 0.00 0.00 2.11; H2 -0.28 0.13 3.17; H3 1.09 -0.07 2.01; H4 -0.34 0.87 1.54; N5 -0.60 -1.27 1.60; C6 -0.04 -2.32 2.49; H7 1.06 -2.28 2.44; H8 -0.37 -3.32 2.20; H9 -0.37 -2.12 3.52; Si10 -2.52 -1.25 1.27; I11 -3.39 0.02 3.27; I12 -3.13 -3.70 2.27; Si(s) -0.39 -1.46 -0.43; Mo(s) -2.88 -0.72 -1.12; Si(s) -3.56 -4.75 -0.58"}, "run_times": ["a search for a fragment's poses with the learned potential PET-MAD (72 atoms): 805 s on 16 vCPUs (Intel Xeon).", "relaxations with a learned potential, and not DFT (72 atoms): 36 s on one shared H100.", "rev-vdW-DF2 relaxation of a slab, 4 runs (60 to 72 atoms): 35 to 141 s each on 16 vCPUs (AMD EPYC, Intel Xeon).", "rev-vdW-DF2 single point on a slab, with a search for lower electronic states, 3 runs (60 to 72 atoms): 21 to 179 s each on 16 vCPUs (AMD EPYC, Intel Xeon).", "r²SCAN+rVV10 single point on a slab, with a search for lower electronic states, 2 runs (60 to 72 atoms): 94 to 263 s each on 16 vCPUs (Intel Xeon).", "optB88-vdW single point on a slab, with a search for lower electronic states, 2 runs (60 to 72 atoms): 34 to 38 s each on 16 vCPUs (AMD EPYC, Intel Xeon).", "RPBE single point on a slab, with a search for lower electronic states, 2 runs (60 to 72 atoms): 33 to 65 s each on 16 vCPUs (AMD EPYC, Intel Xeon).", "rev-vdW-DF2 force constants of an adsorbate by finite differences in the DFT code, 2 runs (72 atoms): 512 to 802 s each on 16 vCPUs (Intel Xeon)."]}